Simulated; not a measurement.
{"formula": "InAs", "space_group": "F-43m", "property": "thermal expansion", "method": {"name": "the quasi-harmonic approximation to first order (Grüneisen's relation), by finite displacements in r²SCAN+rVV10", "program": "The DFT code for the forces and stresses, with our own scripts for the phonons and their sums", "known_error": "In our test of r²SCAN on 31 insulators without moments, mostly simple and all bonded in three dimensions, the mean coefficient near 300 K was typically 9% from the measured one, and nine in ten were within 20%."}, "notes": ["The phonons are frozen waves at 6 special wavevectors, in supercells of up to 12 atoms, with the crystal pulled and pushed by up to 0.8%.", "The modes and the stiffness are kept as at 0 K, so above 300 K a real crystal's coefficient usually rises further than these do.", "The full quasi-harmonic approximation, which lets the crystal soften as it swells, is no surer than the first order. Here it takes each frequency as a straight line in the strain, which raised its value by 1 to 8% in our test on seven cubic crystals.", "In our test, a finer set of wavevectors typically moved the Grüneisen parameter of a group of modes by under 0.1, but by up to 0.4, and its mean frequency by up to 6%.", "Left out are defects, melting and other changes of phase, and any anharmonicity beyond the modes' shift with strain.", "Its gap is so narrow that its electrons were smeared as a metal's are.", "A mean coefficient is over the directions, and at one temperature unless a range is named. The bulk moduli are Reuss's bound. Those at 0 and 300 K are the static lattice's at those temperatures' volumes, so they have only the softening that comes from swelling. The modes are grouped by frequency, and their Grüneisen parameters are weighted by heat capacity. Those, the thermal pressures and any compliances are at the volume of 0 K with zero-point motion, and the mean coefficient is the thermal pressure over three times the modulus there."], "caution": "The crystal's structure or ground state is in some doubt; see the notes after the results.", "values": {"mean_linear_expansion_at_300_K_1e-6_per_K": 4.9, "mean_linear_expansion_by_temperature_1e-6_per_K": {"100 K": 2.1, "200 K": 4.3, "300 K": 4.9, "400 K": 5.1, "500 K": 5.3, "700 K": 5.4, "1000 K": 5.4, "1300 K": 5.4}, "mean_linear_expansion_from_300_to_1000_K_1e-6_per_K": 5.3, "fully_quasi_harmonic_expansion_at_300_K_1e-6_per_K": 5.0, "mean_gruneisen_parameter_at_300_K": 0.63, "mean_frequency_by_third_of_the_modes_cm-1": {"lowest": 56, "middle": 165, "highest": 219}, "gruneisen_parameter_by_third_of_the_modes": {"lowest": -0.7, "middle": 1.2, "highest": 1.5}, "part_of_mean_expansion_by_third_of_the_modes_1e-6_per_K": {"lowest": -1.9, "middle": 3.1, "highest": 3.7}, "thermal_pressure_at_300_K_MPa_per_K": 0.88, "zero_point_swelling_percent_of_volume": 0.29, "volume_at_300_K_Å3_per_atom": 28.29, "density_at_300_K_g_per_cm3": 5.57, "static_bulk_modulus_GPa": 60, "bulk_modulus_at_0_K_GPa": 59, "bulk_modulus_at_300_K_GPa": 59, "heat_capacity_at_constant_pressure_at_300_K_J_per_K_mol_atoms": 23.8, "specific_heat_at_300_K_J_per_g_K": 0.251}, "measured": ["The measured bulk modulus is 57.9 GPa, from the elastic constants, on a single crystal (quoted by Toher et al., arXiv:1611.05714, 2016).", "The measured heat capacity is 23.9 J/(K·mol of atoms), at 300 K (quoted by Nath et al., arXiv:1603.06924, 2016).", "The measured linear thermal expansion is 4.52 × 10⁻⁶/K, at 300 K (quoted on the web site cleanroom.byu.edu).", "Measured: Grüneisen parameter 0.57 (high-temperature value, thermal expansion).", "Measured: Grüneisen parameter 0.54 (298 K).", "Measured: bulk modulus 60 GPa (zincblende).", "Measured: bulk modulus 59.2 GPa (4-coordinated).", "Measured: bulk modulus 57.9 GPa (zincblende).", "Measured: density 5.66 g/cm³ (sphalerite).", "Measured: density 5.66 g/cm³ (300 K).", "Measured: density 5.667 g/cm³ (cubic, 300 K).", "Measured: heat capacity 47.78 J/(mol K) (cubic).", "Measured: heat capacity 47.6 J/(mol K), or 23.8 J/(K·mol of atoms) (zincblende, single crystal, 298 K).", "Measured: linear thermal expansion coefficient 4.5 10⁻⁶/K (zincblende, 300 K).", "Measured: linear thermal expansion coefficient 5.3 10⁻⁶/K (298 K).", "Measured: linear thermal expansion coefficient 4.52 10⁻⁶/K (298 K).", "Measured: volume 27.79 Å³/atom (diffraction)."], "structure": {"cell": {"a": 6.083}, "sites": [["In", "4a", 0, 0, 0], ["As", "4c", 0.25, 0.25, 0.25]], "relaxed_in": "r²SCAN+rVV10", "starting_structure": "a measured one from the Crystallography Open Database"}, "ground_state": {"method": "r²SCAN+rVV10", "program": "dft", "energy_above_hull_meV_per_atom": 0, "magnetic_order": "none"}, "notes_on_the_results": {"notes": ["The wavevectors were chosen by the learned potentials PET-OMAD and PET-MAD, which give 4.8 and 4.7 × 10⁻⁶/K for the mean coefficient, on structures that the potentials relaxed and DFT didn't. In our tests such a set typically missed a denser one's mean coefficient by 1%, and one time in ten by 4%.", "Modes with a negative Grüneisen parameter, which stiffen as the crystal swells, take 2.1 × 10⁻⁶/K from the mean coefficient, which is 30% of what the rest adds. They lie at 52 cm⁻¹ on average, with 68% of their kinetic energy on In.", "In DFT the crystal passes our test of stability at the wavevectors that give these numbers, near the volume that zero-point motion gives it. It is stable throughout the zone in the learned potentials PET-OMAD, PET-MAD and PET-OMat, on structures that the potentials relaxed and DFT didn't.", "A separate calculation of its harmonic spectrum, by frozen waves, found no imaginary mode at its own wavevectors.", "The remaining notes are on the crystal's structure and ground state.", "In r²SCAN+rVV10, a gap as narrow as this crystal's is often half the real one, or less."]}, "run_times": {"this_property": ["The learned potential PET-OMAD, relaxation, and quasi-harmonic phonons in supercells (2-atom unit cell): 28 s on 4 vCPUs (AMD EPYC).", "The learned potential PET-MAD, relaxation, and quasi-harmonic phonons in supercells (2-atom unit cell): 28 s on 4 vCPUs (Intel Xeon).", "The learned potential PET-OMat, relaxation, and quasi-harmonic phonons in supercells (2-atom unit cell): 24 s on 4 vCPUs (Intel Xeon).", "r²SCAN+rVV10 single point, 10 runs: from 9 s (2 atoms, 16×16×16 k-mesh) to 2.8 min (4 atoms, 256 k-points) on 4 vCPUs (Intel Xeon), summing to 7.8 min.", "r²SCAN+rVV10 single point, 34 runs (12 atoms): from 44 s (90 k-points) to 3.0 min (100 k-points) on 16 vCPUs (Intel Xeon), summing to 39 min.", "Together these used 11 vCPU-hours."]}}